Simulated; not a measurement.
{"formula": "C12H22N2O2S2", "space_group": "P-1", "property": "band gap", "method": {"name": "HSE06, without phonons or spin–orbit coupling, but for the values that name the coupling", "program": "dft", "known_error": "In our tests on crystals of molecules or rare-gas atoms, HSE06's gap was 2 to 4.6 eV narrower than our G₀W₀'s and 3.8 narrower than one measured band gap, though 0.3 above one edge of absorption."}, "notes": ["HSE06's band edges were sought on its k-mesh, at points where the ground state's bands lie at or near their edges, and where its own levels pointed to a narrower gap. So a place that symmetry doesn't fix is usually taken from those bands, and is only rough.", "Coordinates of k are in the reciprocal axes of the conventional cell."], "values": {"band_gap_eV": 5.4, "gap_type": "indirect, but nearly direct", "valence_top_at": "near k = (0.2, 0.25, −0.3)", "conduction_bottom_at": "zone-boundary point k = (0.5, 0, 0)", "least_direct_gap_eV": 5.43, "least_direct_gap_at": "near k = (0.19, 0.19, −0.21)", "band_gap_with_spin_orbit_eV": 5.4}, "structure": {"cell": {"a": 5.673, "b": 7.473, "c": 8.269, "alpha": 105.07, "beta": 96.26, "gamma": 92.33}, "sites": [["C", "2i", 0.0061, 0.3238, 0.175], ["C", "2i", 0.1489, 0.3485, 0.4701], ["C", "2i", 0.1534, 0.7917, 0.1283], ["C", "2i", 0.1992, 0.6699, 0.9575], ["C", "2i", 0.2347, 0.5351, 0.5943], ["C", "2i", 0.4014, 0.0235, 0.7658], ["H", "2i", 0.0007, 0.7339, 0.1724], ["H", "2i", 0.0695, 0.2572, 0.5374], ["H", "2i", 0.1128, 0.9305, 0.1187], ["H", "2i", 0.2202, 0.5269, 0.9648], ["H", "2i", 0.2538, 0.9836, 0.6645], ["H", "2i", 0.2949, 0.2812, 0.4099], ["H", "2i", 0.3229, 0.6223, 0.5275], ["H", "2i", 0.3609, 0.5137, 0.6952], ["H", "2i", 0.3668, 0.7168, 0.923], ["H", "2i", 0.3348, 0.0897, 0.8842], ["H", "2i", 0.493, 0.9008, 0.7764], ["O", "2i", 0.1985, 0.2689, 0.1323], ["N", "2i", 0.0311, 0.6274, 0.6605], ["S", "2i", 0.3974, 0.8187, 0.2945]], "relaxed_in": "r²SCAN+rVV10", "starting_structure": "a measured one from the Crystallography Open Database"}, "ground_state": {"method": "r²SCAN+rVV10", "program": "dft", "energy_above_hull_meV_per_atom": 124, "band_gap_eV": 4.37, "magnetic_order": "none"}, "notes_on_the_results": {"notes": ["Spin–orbit coupling doesn't change the gap in r²SCAN on this structure, and so is taken not to change HSE06's.", "The remaining notes are on the crystal's structure and ground state.", "Its volume ends 6% smaller than in the measured structure from which it began. The calculation leaves out thermal and zero-point expansion."]}, "run_times": {"this_property": ["HSE06 single point with band energies (40 atoms, 18 k-points, bands at 10 k-points): 17 s on 16 vCPUs (AMD EPYC).", "r²SCAN single point, 2 runs (40 atoms): 3 s (36 k-points) and 14 s (128 k-points) on 16 vCPUs (AMD EPYC).", "r²SCAN single point with band energies, 2 runs (40 atoms, 36 k-points): 8 s (bands at 46 k-points) and 9 s (bands at 140 k-points) on 16 vCPUs (AMD EPYC).", "r²SCAN+SOC single point with band energies (40 atoms, 36 k-points, with a search for the band edges over many further k-points): 16 s on 16 vCPUs (AMD EPYC).", "Together these used 18 vCPU-minutes.", "Of these, the runs added for a study of the band edges with spin–orbit coupling (methods run: r²SCAN, r²SCAN+SOC) used 13 vCPU-minutes.", "A calculation may also rest on runs that weren't added for it."]}}